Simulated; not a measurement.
{"formula": "Mg4TiPt5", "space_group": "P4/mmm", "property": "magnetic ground state among collinear orders", "method": {"name": "r²SCAN", "program": "dft", "known_error": "On metals with no moment on V to Ni or in an f shell in our tests, it told rightly whether a magnet has a net moment or is an antiferromagnet in 4 of 7, gave moments to 7 of 18 that have no magnetic order, and made weak magnets' moments several times too large. Its competing phases and elements may have used any of our builds. Put on one zero, their energies agreed within 0.13 meV per atom in nine of ten, but about one magnetic run in fifty ended in another state."}, "notes": ["The moments are spins alone, and a site's is that within a sphere whose radius is about 0.4 of its atom's shortest bond.", "The values with spin–orbit coupling rest on a further run, with no atom moved and the spins started along c. All the others leave it out.", "The polarisation is averaged over about 0.1 eV.", "r²SCAN can give a metal moments that are too large, or that the real one lacks, and can choose the wrong order."], "caution": "Some of these results are doubtful; see the notes after them.", "values": {"magnetic_order": "ferromagnetic", "kind_of_order_is_decided_in_this_method": false, "net_moment_μB_per_formula_unit": 0.69, "magnetisation_T": 0.052, "site_moments_μB": {"Ti": 0.53}, "spin_polarisation_at_fermi_level_percent": 12, "with_spin_orbit": {"sizes_of_spin_moments_μB": {"Ti": 0.57}, "net_spin_moment_μB_per_formula_unit": 0.78}, "without_it_on_the_same_k_points": {"sizes_of_spin_moments_μB": {"Ti": 0.57}, "net_spin_moment_μB_per_formula_unit": 0.77}, "list_of_orders": [{"order": "parallel spins", "energy_meV_per_magnetic_atom": 0}, {"order": "spins opposed in none of the Ti–Ti pairs at 2.95 Å and all at 17.84 Å", "energy_meV_per_magnetic_atom": 0.9}, {"order": "spins opposed in 1/4 of the Ti–Ti pairs at 2.95 Å and all at 17.84 Å (0.4 μB on Ti)", "energy_meV_per_magnetic_atom": 23}, {"order": "spins opposed in 1/4 of the Ti–Ti pairs at 2.95 Å and none at 17.84 Å (0.4 μB on Ti)", "energy_meV_per_magnetic_atom": 25}]}, "structure": {"cell": {"a": 2.947, "c": 17.837}, "sites": [["Mg", "2g", 0, 0, 0.2035], ["Mg", "2g", 0, 0, 0.401], ["Ti", "1a", 0, 0, 0], ["Pt", "1d", 0.5, 0.5, 0.5], ["Pt", "2h", 0.5, 0.5, 0.0984], ["Pt", "2h", 0.5, 0.5, 0.3016]], "relaxed_in": "r²SCAN", "starting_structure": "a calculated one from the Alexandria database"}, "ground_state": {"method": "r²SCAN", "program": "dft", "energy_above_hull_meV_per_atom": 9}, "notes_on_the_results": {"notes": ["By their coarse meshes of k-points, the list's energies can be several meV off.", "The magnetic order is undecided, since the lowest states are too close to rank with confidence. One of them has opposed spins and no net moment, and the values are for another.", "This is the lowest state found from ten collinear starts. The list's distances and energies, per Ti, are from rougher runs with fewer k-points, on the structure relaxed from parallel spins. With the full k-points, and relaxed only where that promised a gain, the best other state lies 0.4 meV per Ti higher. The list leaves out further states, from +32 up."]}}